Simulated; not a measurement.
{"formula": "BiNbO4", "space_group": "C2/c", "property": "electronic permittivity and Born charges", "method": {"name": "HSE06 perturbation theory, with the ions held, on the structure from r²SCAN", "program": "dft", "known_error": "In our tests of HSE06 on 19 crystals without moments, the electronic permittivity was typically 2% from the measured one, and at worst 35% too low."}, "notes": ["The indices and the reflectance, at normal incidence, hold well below the gap and above the vibrations, and the polarisability is by Clausius and Mossotti's relation. A single permittivity is a mean over directions, and the single index and the reflectance follow from the mean electronic permittivity. The principal indices are listed lowest first, and the birefringence is their spread.", "Tensors have x along a and y in the plane of a and b, and a Born tensor is that of the atom at its site's listed position, with a row for each direction of the field. An element's sites are numbered in the structure's order.", "The structure's stability wasn't tested in HSE06.", "The values leave out spin–orbit coupling.", "The remaining notes are on the crystal's structure and ground state.", "With spin–orbit coupling a gap in r²SCAN is usually too narrow, so it needn't be nearer the real one than the gap without."], "caution": "Some of these results are doubtful; see the notes after them.", "structure": {"cell": {"a": 7.176, "b": 11.265, "c": 5.112, "beta": 130.09}, "sites": [["Bi", "4e", 0, 0.134, 0.25], ["Nb", "4e", 0, 0.6002, 0.25], ["O", "8f", 0.1527, 0.2927, 0.6609], ["O", "8f", 0.2323, 0.4678, 0.1996]], "relaxed_in": "r²SCAN", "starting_structure": "a calculated one from the Alexandria database"}, "values": {"electronic_permittivity": 5.73, "refractive_index": 2.39, "principal_refractive_indices": [2.304, 2.392, 2.481], "birefringence": 0.177, "reflectance_below_the_gap": 0.169, "electronic_polarisability_Å3_per_formula_unit": 11.5, "electronic_permittivity_tensor": [[6.08, 0, -0.17], [0, 5.31, 0], [-0.17, 0, 5.8]], "born_charges_e": [{"site": "Bi", "mean": 5.53, "tensor": [[5.72, 0, 0.31], [0, 5.32, 0], [0.81, 0, 5.54]]}, {"site": "Nb", "mean": 6.35, "tensor": [[6.9, 0, -0.92], [0, 5.69, 0], [-1.39, 0, 6.46]]}, {"site": "O1", "mean": -3.02, "tensor": [[-4.31, 1.28, 0.43], [0.96, -3.05, -0.95], [0.44, -1.07, -1.71]]}, {"site": "O2", "mean": -2.91, "tensor": [[-2.0, -0.08, -0.12], [-0.06, -2.45, -0.55], [-0.15, -0.53, -4.29]]}]}, "ground_state": {"method": "r²SCAN", "program": "dft", "energy_above_hull_meV_per_atom": 18, "magnetic_order": "none"}, "notes_on_the_results": {"notes": ["Those differ slightly, which adds to the error of any difference between the runs, and can by itself fail a check.", "The field's first k-mesh was too coarse, so HSE06's response is from a finer one.", "The remaining notes are on the crystal's structure and ground state.", "The crystal lies 18 meV per atom above another structure of this formula, a measured one (COD 1532718) in space group Pnna.", "Without spin–orbit coupling, a wide gap in r²SCAN of an oxide of Bi is typically within about 10% of the measured edge of absorption."]}, "run_times": {"this_property": ["HSE06 single point (12 atoms, 16 k-points): 8 s on 16 vCPUs (AMD EPYC).", "HSE06 DFPT permittivity and Born charges with their ground state (12 atoms, 16 k-points): 3.6 min on 16 vCPUs (AMD EPYC).", "HSE06 DFPT permittivity and Born charges with their ground state (12 atoms, 60 k-points, further k-points of its own for the field's response): 2.2 min on 16 vCPUs (AMD EPYC).", "Together these used 94 vCPU-minutes."]}}